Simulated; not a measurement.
{"formula": "Sn3(P2O7)2", "space_group": "P-1", "property": "spin–orbit splittings at the band edges", "method": {"name": "r²SCAN with spin–orbit coupling", "program": "dft", "known_error": "In our tests on 11 semiconductors with no atom heavier than tellurium, r²SCAN's split-off energies were typically 5% under the measured ones (in Carrier and Wei, arXiv:cond-mat/0403409), while its gaps are usually too narrow, and its spin splittings have had only one test against measurement (Sakano et al., arXiv:1205.3005)."}, "notes": ["The bands, and so the gap, were made self-consistent with spin–orbit coupling, with no atom moved.", "The crystal has an inversion, which with time reversal keeps every level twofold, so no band's spins are split.", "Coordinates of k are in the reciprocal axes of the conventional cell.", "The remaining notes are on the crystal's structure and ground state.", "The gap in r²SCAN+rVV10 is typically 20 to 30% too narrow, by our tests."], "caution": "The crystal's structure or ground state is in some doubt; see the notes after the results.", "values": {"r²SCAN_gap_without_the_coupling_eV": 3.79, "r²SCAN_gap_with_the_coupling_eV": 3.79, "valence_top_at": "zone-boundary point k = (0.5, 0, 0)", "conduction_bottom_at": "near k = (0, 0.25, −0.42)", "valence_spin_splitting_meV": 0, "valence_spin_splitting_coefficient_α_eV_Å": 0, "conduction_spin_splitting_meV": 0, "conduction_spin_splitting_coefficient_α_eV_Å": 0}, "structure": {"cell": {"a": 5.483, "b": 6.984, "c": 9.005, "alpha": 90.8, "beta": 83.34, "gamma": 68.28}, "sites": [["Sn", "1a", 0, 0, 0], ["Sn", "2i", 0.1545, 0.6077, 0.3292], ["P", "2i", 0.2354, 0.6446, 0.7178], ["P", "2i", 0.3462, 0.3079, 0.9602], ["O", "2i", 0.0742, 0.5802, 0.6139], ["O", "2i", 0.0682, 0.852, 0.7987], ["O", "2i", 0.1938, 0.1801, 0.9073], ["O", "2i", 0.2343, 0.4181, 0.1101], ["O", "2i", 0.3218, 0.4731, 0.8357], ["O", "2i", 0.3558, 0.8135, 0.0604], ["O", "2i", 0.4908, 0.6437, 0.6332]], "relaxed_in": "r²SCAN+rVV10", "starting_structure": "a calculated one from the Alexandria database"}, "ground_state": {"method": "r²SCAN+rVV10", "program": "dft", "energy_above_hull_meV_per_atom": 47, "magnetic_order": "none"}, "notes_on_the_results": {"notes": ["Without the coupling, neither edge is a threefold level that lies clear of the other bands, so no split-off energy is given.", "The remaining notes are on the crystal's structure and ground state.", "Another structure of this formula, one from the Materials Project in space group P2_1/c, lies 15 meV per atom below the crystal."]}, "run_times": {"this_property": ["r²SCAN single point (21 atoms, 40 k-points): 27 s on 4 vCPUs (Intel Xeon).", "r²SCAN single point (21 atoms, 140 k-points): 9 s on 16 vCPUs (AMD EPYC).", "r²SCAN single point with band energies, 3 runs (21 atoms, 40 k-points): from 7 s (bands at 45 k-points) to 18 s (bands at 116 k-points) on 16 vCPUs, summing to 33 s.", "r²SCAN+SOC single point with band energies (21 atoms, 40 k-points, with a search for the band edges over many further k-points): 14 s on 16 vCPUs (AMD EPYC).", "Together these used 17 vCPU-minutes."]}}